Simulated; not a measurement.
{"formula": "In6S7", "space_group": "P2_1/m", "property": "relaxed structure and ground state", "method": {"name": "revPBE+D3", "program": "dft", "in_general": "The crystal is relaxed with density functional theory in a plane-wave PAW code, using revPBE+D3, with spin. That is revPBE, a GGA functional, with the D3(BJ) correction for dispersion forces. DFT starts from a learned potential's guess (PET-MAD or PET-OMat) where that lies near the starting structure, and from the starting structure too where the guess goes far. A few collinear magnetic orders are tried wherever a moment survives, and the relaxation keeps the starting symmetry unless such an order lowers it. All this is at 0 K, for perfectly ordered crystals, without zero-point energy, spin–orbit coupling or a Hubbard U."}, "values": {"volume_Å3_per_atom": 22.45, "density_g_per_cm3": 5.2, "formation_energy_eV_per_atom": -0.605, "band_gap_eV": 0.16, "least_direct_gap_eV": 0.16, "magnetic_order": "none"}, "structure": {"cell": {"a": 9.063, "b": 3.873, "c": 16.964, "beta": 101.49}, "sites": [["In", "2e", 0.021, 0.25, 0.1063], ["In", "2e", 0.0576, 0.25, 0.6189], ["In", "2e", 0.3256, 0.25, 0.9681], ["In", "2e", 0.4585, 0.25, 0.7723], ["In", "2e", 0.6465, 0.25, 0.4538], ["In", "2e", 0.8129, 0.25, 0.6926], ["S", "2e", 0.1175, 0.25, 0.8403], ["S", "2e", 0.1618, 0.25, 0.4899], ["S", "2e", 0.2534, 0.25, 0.2225], ["S", "2e", 0.5359, 0.25, 0.0924], ["S", "2e", 0.5526, 0.25, 0.5921], ["S", "2e", 0.7618, 0.25, 0.3245], ["S", "2e", 0.8311, 0.25, 0.9685]], "relaxed_in": "revPBE+D3", "starting_structure": "a measured one from the Crystallography Open Database", "before_relaxation": {"space_group": "P2_1/m", "cell": {"a": 9.09, "b": 3.887, "c": 17.192, "beta": 101.95}, "sites": [["In", "2e", 0.0213, 0.25, 0.1044], ["In", "2e", 0.0662, 0.25, 0.6214], ["In", "2e", 0.3281, 0.25, 0.9682], ["In", "2e", 0.4704, 0.25, 0.7747], ["In", "2e", 0.6447, 0.25, 0.4535], ["In", "2e", 0.8181, 0.25, 0.6889], ["S", "2e", 0.1174, 0.25, 0.8461], ["S", "2e", 0.1654, 0.25, 0.4947], ["S", "2e", 0.2403, 0.25, 0.2283], ["S", "2e", 0.5359, 0.25, 0.0895], ["S", "2e", 0.5562, 0.25, 0.5906], ["S", "2e", 0.7563, 0.25, 0.3257], ["S", "2e", 0.8311, 0.25, 0.9675]]}}, "measured": ["Measured at an unlisted temperature: a = 9.090 Å, b = 3.887 Å, c = 17.192 Å and β = 101.95° (Hogg and Duffin, Acta Crystallographica 23, 111, 1967; COD 2310405). The relaxed volume is 1.8% smaller. In the measured cell, the relaxed fractional coordinates put every atom within 0.17 Å of its measured place."], "notes_on_the_results": {"notes": ["Relaxed In₆S₇: space group P2_1/m, 26 atoms in the primitive cell, 22.45 Å³ per atom, 5.20 g/cm³", "Neighbours: In1, In3 and In5 have 6 S at 2.54 to 2.80 Å [InS₆ octahedron, angles 83 to 98°]. In2 has 5 S (1 at 2.55, 2 at 2.59 and 2 at 3.11 Å) and 1 In at 2.75 Å [1 more S at 3.69 Å]. In4 has 8 S at 3.00 to 3.51 Å. In6 has 4 S (2 at 2.56, 1 at 2.62 and 1 at 3.34 Å) and 1 In at 2.75 Å [InS₄, all to one side, with angles of 80, 95, 99 and 172°; 2 more S at 3.70 Å]. S1 has 5 In (3 at 2.57, 1 at 3.34 and 1 at 3.51 Å). S2 and S3 have 5 In (3 at 2.55 to 2.65 and 2 at 3.11 to 3.24 Å). S4 and S6 have 5 In (3 at 2.54 to 2.63 and 2 at 3.00 to 3.02 Å). S5 has 5 In (4 at 2.62 to 2.66 and 1 at 3.33 Å). S7 has 5 In (1 at 2.61, 2 at 2.74 and 2 at 2.80 Å).", "Formation energy: −0.605 eV per atom, from fcc In (space group Fm-3m, not its usual form) and orthorhombic S₈ (space group Fddd).", "Magnetism: no moments survive from a start with parallel spins.", "Band gap (revPBE+D3): 0.16 eV, direct, at the zone-boundary point k = (0, 0, 0.5). Here k is in the reciprocal axes of the conventional cell."]}, "run_times": {"this_calculation": ["The learned potential PET-MAD, first guess at the structure, which DFT may not use (26 atoms): 12 s on 4 vCPUs (Intel Xeon).", "revPBE+D3 single point (26 atoms, 16 k-points, spin-polarised): 36 s on 4 vCPUs (AMD EPYC).", "revPBE+D3 relaxation, 2 runs (26 atoms): 23 s (80 k-points, 2 steps) and 27 s (36 k-points, 9 steps) on 16 vCPUs (Intel Xeon).", "revPBE+D3 single point with band energies, 3 runs (26 atoms, 48 k-points): from 13 s (bands at 11 k-points) to 37 s (bands at 101 k-points) on 16 vCPUs (Intel Xeon), summing to 69 s.", "s-dftd3, D3 dispersion energies at several volumes (26 atoms): 2 s on 4 vCPUs (AMD EPYC).", "Together these used 35 vCPU-minutes."]}}